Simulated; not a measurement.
{"formula": "Y3WO7", "space_group": "C222_1", "property": "phonon spectrum", "method": {"name": "harmonic phonons by finite displacements in r²SCAN+U", "program": "Our DFT code for the forces and phonopy 4.13 for the interpolation, with our own scripts for the force constants and sums", "known_error": "In our tests of r²SCAN, 11 of 136 crystals with a measured structure had an imaginary mode, and in 7 crystals whose lowest mode was at 20i to 73i cm⁻¹, VASP's lay within 9 cm⁻¹ of it."}, "notes": ["The force constants are from frozen waves at 6 distinct wavevectors, on a superlattice that is at least 12 Å across.", "The LO–TO splitting is from Born charges and ε∞ found by perturbation theory in our DFT code with PBEsol+U, on the crystal as relaxed in PBEsol+U, with a U of 6.2 eV on W, so the longitudinal modes and the highest frequency are less sure than the rest.", "The zone's boundary is listed only where a wave doubles the cell.", "The dispersion's lines are in the reciprocal axes of the conventional cell, and run from Γ up to the wave that doubles the primitive cell. A point with * is interpolated, which is least sure for the lowest branches, and can make a real mode imaginary. At ζ = 0 the longitudinal modes have their shift for that direction. A mode with * that lies below the lowest calculated one may be the interpolation's own error.", "A negative frequency is an imaginary one.", "Wavevectors q are in the reciprocal axes of the conventional cell. After ≡ comes the shortest equivalent one.", "The values leave out spin–orbit coupling.", "The remaining notes are on the crystal's structure and ground state.", "The gap in r²SCAN+U may be too narrow, but a U on Mo or W can also open a gap in a crystal that is really a metal.", "The magnetic orders were compared without spin–orbit coupling, which is strong on W, and can change which is lowest.", "r²SCAN+U can choose the wrong magnetic order, or give one to a crystal that really has none.", "A U can give moments to a compound with one d electron that really has none, as it does the metal SrVO₃, and VO₂, whose ions really pair."], "caution": "Some of these results are doubtful; see the notes after them.", "structure": {"cell": {"a": 7.409, "b": 10.46, "c": 7.416}, "sites": [["Y", "4a", 0.0027, 0, 0], ["Y", "8c", 0.2332, 0.2659, 0.7504], ["W", "4a", 0.5001, 0, 0], ["O", "4b", 0, 0.1312, 0.25], ["O", "4b", 0, 0.5736, 0.25], ["O", "4b", 0, 0.864, 0.25], ["O", "8c", 0.1972, 0.3771, 0.029], ["O", "8c", 0.1988, 0.3775, 0.4718]], "relaxed_in": "r²SCAN+U (U = 3 eV on W)", "starting_structure": "a calculated one from the Alexandria database"}, "values": {"has_imaginary_modes": true, "most_imaginary_frequency_cm-1": -93, "most_imaginary_at": "q = (1/2, 1/2, 0)", "highest_frequency_cm-1": 836, "optical_frequencies_at_gamma_cm-1": [13, 43, 99, 100, 104, 104, 122, 128, 138, 147, 150, 153, 165, 174, 174, 179, 185, 194, 204, 215, 232, 233, 242, 243, 257, 278, 280, 293, 308, 317, 318, 322, 329, 335, 347, 348, 354, 358, 360, 379, 394, 401, 406, 408, 440, 445, 450, 482, 488, 490, 491, 497, 500, 505, 544, 563, 586, 618, 653, 655, 656, 775, 836], "frequencies_at_zone_boundary_cm-1": {"q = (1/2, 1/2, 0)": [-93, 62, 70, 72, 74, 78, 102, 106, 124, 130, 139, 141, 145, 146, 154, 163, 170, 176, 207, 208, 208, 208, 213, 228, 239, 246, 258, 261, 273, 286, 288, 291, 293, 308, 316, 333, 342, 351, 352, 353, 362, 375, 381, 382, 401, 421, 429, 438, 443, 463, 464, 480, 498, 505, 508, 508, 557, 563, 608, 615, 638, 646, 655, 723, 775, 833], "q = (1, 0, 0) ≡ (0, 1, 0)": [-74, 17, 41, 89, 106, 106, 110, 113, 119, 123, 129, 130, 130, 148, 149, 159, 161, 169, 179, 182, 193, 206, 225, 240, 244, 253, 256, 261, 270, 271, 271, 289, 291, 298, 302, 317, 322, 342, 353, 365, 369, 373, 381, 382, 393, 398, 426, 442, 448, 455, 469, 480, 495, 506, 510, 528, 558, 568, 613, 615, 628, 657, 700, 702, 776, 831], "q = (1/2, 1/2, 1/2)": [-47, -47, 77, 77, 96, 96, 100, 100, 123, 123, 144, 144, 153, 153, 168, 168, 181, 181, 202, 202, 205, 205, 219, 219, 230, 230, 250, 250, 263, 263, 289, 289, 300, 300, 324, 324, 347, 347, 363, 363, 375, 375, 380, 380, 408, 408, 430, 430, 440, 440, 474, 474, 481, 481, 534, 534, 563, 563, 609, 609, 653, 653, 673, 673, 812, 812], "q = (1, 0, 1/2) ≡ (0, 1, 1/2)": [22, 22, 87, 87, 105, 105, 107, 107, 125, 125, 130, 130, 140, 140, 161, 161, 165, 165, 189, 189, 208, 208, 223, 223, 239, 239, 244, 244, 268, 268, 294, 294, 298, 298, 329, 329, 338, 338, 352, 352, 361, 361, 372, 372, 395, 395, 427, 427, 452, 452, 475, 475, 477, 477, 542, 542, 566, 566, 636, 636, 642, 642, 671, 671, 812, 812], "q = (0, 0, 1/2)": [32, 32, 72, 72, 86, 86, 113, 113, 121, 121, 144, 144, 152, 152, 164, 164, 170, 170, 182, 182, 201, 201, 209, 209, 224, 224, 261, 261, 270, 270, 305, 305, 326, 326, 334, 334, 346, 346, 354, 354, 366, 366, 392, 392, 412, 412, 435, 435, 452, 452, 461, 461, 488, 488, 526, 526, 562, 562, 586, 586, 631, 631, 678, 678, 814, 814]}, "dispersion_cm-1": {"(ζ, 0, 0)": {"ζ = 0": [0, 0, 0, 13, 85, 99, 100, 104, 104, 122, 128, 147, 150, 153, 159, 165, 174, 174, 179, 194, 204, 215, 221, 232, 233, 242, 243, 257, 278, 280, 293, 308, 317, 318, 322, 329, 347, 348, 351, 354, 358, 360, 394, 401, 406, 408, 440, 445, 450, 461, 486, 490, 491, 493, 497, 505, 544, 563, 576, 586, 653, 655, 657, 703, 775, 836], "ζ = 1/2*": [-96, 44, 75, 76, 78, 83, 101, 104, 117, 125, 128, 134, 141, 149, 160, 165, 169, 196, 199, 211, 211, 215, 218, 222, 228, 239, 244, 254, 268, 286, 289, 290, 292, 304, 319, 330, 338, 353, 356, 368, 374, 377, 380, 383, 397, 413, 430, 435, 446, 460, 464, 481, 482, 496, 515, 533, 557, 561, 599, 605, 644, 654, 678, 705, 776, 833], "ζ = 1": [-74, 17, 41, 89, 106, 106, 110, 113, 119, 123, 129, 130, 130, 148, 149, 159, 161, 169, 179, 182, 193, 206, 225, 240, 244, 253, 256, 261, 270, 271, 271, 289, 291, 298, 302, 317, 322, 342, 353, 365, 369, 373, 381, 382, 393, 398, 426, 442, 448, 455, 469, 480, 495, 506, 510, 528, 558, 568, 613, 615, 628, 657, 700, 702, 776, 831]}, "(0, ζ, 0)": {"ζ = 0": [0, 0, 0, 13, 43, 99, 100, 104, 104, 122, 128, 138, 147, 150, 153, 165, 174, 179, 185, 194, 202, 213, 221, 233, 233, 242, 248, 257, 278, 280, 296, 308, 318, 322, 329, 335, 347, 348, 354, 358, 360, 379, 388, 394, 401, 406, 416, 445, 450, 478, 482, 488, 490, 497, 500, 505, 544, 550, 563, 618, 653, 655, 657, 690, 775, 836], "ζ = 1/2*": [-47, 12, 51, 59, 83, 101, 102, 104, 120, 124, 132, 133, 142, 147, 153, 156, 168, 171, 190, 196, 206, 214, 218, 227, 239, 249, 258, 271, 276, 284, 286, 288, 302, 303, 315, 332, 336, 348, 348, 361, 361, 365, 377, 389, 392, 399, 425, 443, 453, 466, 482, 485, 486, 490, 518, 523, 536, 557, 594, 612, 643, 657, 685, 695, 776, 833], "ζ = 1": [-74, 17, 41, 89, 106, 106, 110, 113, 119, 123, 129, 130, 130, 148, 149, 159, 161, 169, 179, 182, 193, 206, 225, 240, 244, 253, 256, 261, 270, 271, 271, 289, 291, 298, 302, 317, 322, 342, 353, 365, 369, 373, 381, 382, 393, 398, 426, 442, 448, 455, 469, 480, 495, 506, 510, 528, 558, 568, 613, 615, 628, 657, 700, 702, 776, 831]}, "(0, 0, ζ)": {"ζ = 0": [0, 0, 0, 13, 43, 99, 100, 104, 104, 122, 129, 138, 148, 150, 153, 165, 174, 174, 184, 185, 194, 204, 215, 232, 233, 242, 243, 257, 278, 293, 306, 317, 318, 322, 329, 335, 347, 348, 348, 354, 358, 379, 394, 401, 406, 408, 440, 445, 446, 450, 482, 488, 491, 497, 500, 505, 544, 563, 579, 586, 618, 655, 656, 704, 775, 836], "ζ = 1/4*": [21, 34, 43, 49, 77, 83, 104, 112, 119, 124, 132, 136, 140, 142, 159, 172, 174, 181, 181, 190, 198, 200, 210, 215, 228, 238, 252, 257, 272, 286, 305, 310, 324, 328, 330, 331, 344, 350, 354, 356, 356, 379, 383, 399, 407, 415, 436, 441, 449, 452, 466, 473, 488, 493, 508, 539, 539, 566, 582, 587, 620, 649, 662, 695, 789, 831], "ζ = 1/2": [32, 32, 72, 72, 86, 86, 113, 113, 121, 121, 144, 144, 152, 152, 164, 164, 170, 170, 182, 182, 201, 201, 209, 209, 224, 224, 261, 261, 270, 270, 305, 305, 326, 326, 334, 334, 346, 346, 354, 354, 366, 366, 392, 392, 412, 412, 435, 435, 452, 452, 461, 461, 488, 488, 526, 526, 562, 562, 586, 586, 631, 631, 678, 678, 814, 814]}}, "density_of_states": {"bin_width_cm-1": 50, "percent_of_modes": [2, 6, 11, 10, 10, 9, 9, 10, 6, 8, 4, 4, 4, 3, 1, 1, 2], "percent_imaginary": 1.0}, "mean_frequency_cm-1": null, "zero_point_energy_meV_per_atom": null, "vibrational_entropy_J_per_K_mol_atoms": null, "isochoric_heat_capacity_J_per_K_mol_atoms": null}, "ground_state": {"method": "r²SCAN+U", "program": "our DFT code", "energy_above_hull_meV_per_atom": 15, "magnetic_order": "ferromagnetic", "kind_of_order_is_decided_in_this_method": false}, "notes_on_the_results": {"notes": ["There are imaginary modes at 3 of the 6 wavevectors that were calculated. The lowest calculated mode is 93i cm⁻¹ at q = (1/2, 1/2, 0). It has 70% of its kinetic energy on O and 30% on Y. O moves furthest. So the crystal would distort at 0 K, unless zero-point motion prevents it. Heat can make such a structure stable, which harmonic phonons can't show.", "The optical frequencies at Γ are without the shift of the longitudinal modes, which takes none above the highest.", "The sums over the modes don't count as values, since they need every mode to be real. With every imaginary mode, which is 1.0% of all, taken as a real one of the same size, the sums over the zone give a mean frequency of 330 cm⁻¹, a zero-point energy of 61.3 meV per atom, and at 298 K an entropy of 21.6 and a heat capacity of 19.7 J/(K·mol of atoms). The lowest gap in the spectrum runs from 723 to 775 cm⁻¹.", "The forces are those of its calculated ferromagnetic order at 0 K.", "The remaining notes are on the crystal's structure and ground state.", "The crystal's structure is within 0.1 Å of space group Cmcm.", "The lowest calculated mixture of competing phases rests on the fitted energy of W, with which that metal's compounds are usually off by 0.1 eV for each of its atoms, and seldom by over 0.3. Alloys and other metal-rich compounds of W are left out in r²SCAN+U, and one of them might lower the mixture.", "The magnetic order is undecided, since the lowest states are too close to rank with confidence.", "The gap depends on the order: in r²SCAN+U and on the same k-points, another state, with opposed spins and no net moment, has a gap that is 0.16 eV wider."]}, "run_times": {"this_property": ["Our DFT code, r²SCAN+U single point, 158 runs (spin-polarised): from 39 s (22 atoms, 128 k-points) to 4.0 min (44 atoms, 64 k-points) on 16 vCPUs, summing to 5.0 h.", "Our DFT code, PBEsol+U single point, 4 runs (22 atoms, spin-polarised): from 12 s (16 k-points, light settings) to 29 s (36 k-points) on 4 vCPUs (AMD EPYC), summing to 79 s.", "Our DFT code, PBEsol+U search for the lowest filling of the orbitals, 2 runs (22 atoms, 8 k-points, spin-polarised, light settings): 13 to 76 s each on 4 vCPUs (AMD EPYC).", "Our DFT code, PBEsol+U relaxation, 2 runs (22 atoms, spin-polarised): 30 s (128 k-points, 2 steps) and 51 s (36 k-points, 13 steps) on 16 vCPUs (AMD EPYC).", "Our DFT code, PBEsol+U single point with band energies, 2 runs (22 atoms, 128 k-points, spin-polarised): 19 s (bands at 5 k-points) and 34 s (bands at 53 k-points) on 16 vCPUs (AMD EPYC).", "Our DFT code, PBEsol+U DFPT permittivity and Born charges with their ground state (22 atoms, 60 k-points, 160-point k-mesh for the field's response in a reduced basis, spin-polarised): 4.9 min on 16 vCPUs (AMD EPYC).", "phonopy, phonon spectrum and thermal properties from given force constants (22 atoms): 14 s on 4 vCPUs (Intel Xeon).", "phonopy, phonon density of states from given force constants (22 atoms): 4 s on 4 vCPUs (Intel Xeon).", "phonopy, phonon dispersion from given force constants (22 atoms): 2 s on 4 vCPUs (Intel Xeon).", "Together these used 82 vCPU-hours."]}}